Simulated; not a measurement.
{"material": "amorphous SiO₂/largely crystalline HfO₂ with an oxide layer of 75% Th and 25% Mo", "family": "dipole layers between amorphous silica and largely crystalline hafnia", "design": {"dopant": "Mo", "codopant": "Th", "share": 75}, "added_cations_1e14_per_cm2": {"Mo": 1.81, "Th": 5.44}, "method": "Learned potentials made this structure. NEP89 quenched the two films, and PET-MAD relaxed them, and then, with every mass set to 25 u, melted the middle of the stack at 5000 K, held it at 3200 K for 4.5 ps, cooled it to 1400 K in 9 ps and then to 100 K, and relaxed it. r²SCAN at 500 eV (PAW, Γ point, dipole correction) then relaxed it for up to 12 steps, towards 0.12 eV/Å. Atoms tagged 0 stayed where the potentials put them, and those tagged 2 moved as one body. The undoped stacks' and crystalline oxides' values were calculated beforehand in the DFT code, with the same PAW files. A threshold shift is the vacuum step of a blank, which is the same stack with a layer of HfO₂, less this stack's.", "check_against_measurements": "This method missed its check: for six elements, differences between mean shifts were 0.32 V off, where 0.25 was allowed and predicting no change gives 0.44. That supports a large change's direction, and not its size. The other quantities are unchecked. No measured shift was compared for Mo. No measured shift was compared for Th.", "limits": "There is no silicon channel, gate metal or fixed charge, and the layer was put at the interface by hand. The potentials have no explicit long-range electrostatics. PET-MAD's energies favour large dipoles more than r²SCAN's do, so it probably exaggerates differences between layers. The slab's free faces can set its gap. The melt's height is fixed by an assumed volume for each oxide, which the added thickness mostly repeats.", "note": "This is one small glass. Its step scatters from glass to glass by 0.6 to 1.2 V, depending on the layer, so only the mean of many is a prediction. A state's shares are as the DFT code divides it among the atoms, and another division would give other shares.", "zero_of_the_shifts": "The blank only adds HfO₂ to HfO₂, which should shift nothing, yet its vacuum step lies 0.26 ± 0.05 V from that of the stack with no layer, for an unknown cause. So the zero of these shifts is unsure by about that much, and those from the blank were mostly more negative than the measured ones.", "threshold_shift_of_all_cells_V": {"mean": -0.302, "standard_error": 0.068, "cells": 125, "mean_from_the_stack_with_no_layer": -0.033}, "r2SCAN": {"vacuum_step_hafnia_less_silica_eV": -0.873, "slab_gap_eV": 3.039, "highest_filled_state_shares": {"O": 0.94, "Si": 0.0, "Hf": 0.06, "Th": 0.0, "Mo": 0.0}, "lowest_empty_state_shares": {"O": 0.39, "Si": 0.0, "Hf": 0.02, "Th": 0.06, "Mo": 0.53}, "threshold_shift_V": -0.735, "largest_force_left_eV_per_angstrom": 0.243, "dopants": {"Mo": {"effective_coordination_number": 4.03, "oxygen_bond_angstrom": 1.784, "share_of_its_oxygens_on_Si": 0.0, "share_of_its_oxygens_on_Hf": 0.38}, "Th": {"effective_coordination_number": 5.25, "oxygen_bond_angstrom": 2.314, "share_of_its_oxygens_on_Si": 0.33, "share_of_its_oxygens_on_Hf": 0.29}}, "Si_O_Si_bridges": 44, "oxygens_on_one_Si": 8, "O_O_bonds": 0}, "structure_from_the_learned_potentials": {"cell_angstrom": [10.5, 10.5, 30.0], "elements": "O O O Si O Si O Si O O O Si Si O Si O Si O O Si O O O Si Si O O O Si Si O Si O Si O Si O Si O Si O O Si O Si O O O O Si O O O O O O O O O O Si O Si O Si O O O O O Si O Hf Hf O Hf O O O O O O Hf O Hf Hf O Hf O Hf O O O O O Hf Hf Hf O O Hf O Hf O O O O Hf Hf O O O Hf O O O Hf O O Hf O O O Hf O O O O O O Hf O Hf O O O Hf O O Hf O O Hf O O Th O O O O Th O O O Th O O O O Th O O Th O O Mo O Mo O Th", "tags": "11101001101000111110100100000011100101010110010010110101001111001000111022211212212212111122111211121212112121212212112221222121211121221212122111111111111111111111111111", "positions_angstrom": [[2.462, 5.78, 9.967], [4.99, 3.231, 10.59], [4.396, 0.751, 9.927], [3.048, 6.274, 8.544], [5.56, 5.493, 9.627], [3.704, 4.766, 6.079], [3.866, 1.414, 7.59], [3.773, 2.17, 10.576], [9.85, 7.228, 14.318], [5.513, 8.206, 5.465], [5.376, 8.93, 12.506], [8.765, 9.824, 6.397], [5.03, 0.634, 8.406], [2.208, 0.648, 5.641], [9.522, 9.581, 11.31], [8.039, 9.067, 11.499], [5.61, 7.017, 9.097], [7.224, 7.258, 12.972], [8.418, 2.911, 12.275], [8.962, 6.721, 6.588], [1.656, 5.289, 12.517], [8.94, 5.704, 7.868], [10.147, 10.12, 5.553], [2.674, 6.042, 11.549], [7.987, 1.631, 8.384], [7.657, 6.452, 5.618], [0.04, 3.918, 9.025], [5.44, 9.821, 7.515], [5.764, 9.775, 5.908], [8.961, 4.293, 8.665], [1.904, 9.675, 10.141], [6.682, 8.27, 11.826], [0.591, 1.352, 9.098], [3.611, 1.467, 5.989], [2.461, 5.691, 5.476], [1.864, 9.053, 11.653], [8.666, 0.412, 7.587], [8.043, 1.495, 11.586], [1.766, 6.825, 7.723], [0.756, 10.256, 9.145], [6.324, 6.992, 7.662], [8.345, 4.558, 10.156], [5.306, 4.738, 11.031], [6.371, 1.542, 8.457], [6.106, 6.777, 6.056], [9.39, 0.579, 12.001], [8.414, 3.063, 7.735], [5.112, 5.533, 5.653], [9.865, 9.647, 9.733], [1.471, 6.856, 6.114], [6.271, 7.823, 10.315], [8.296, 1.622, 9.982], [4.819, 0.511, 5.313], [4.182, 5.524, 11.892], [8.879, 8.308, 6.993], [8.986, 5.361, 12.818], [3.632, 4.993, 7.7], [3.628, 3.132, 5.667], [0.264, 8.808, 11.995], [0.551, 2.731, 11.359], [8.421, 6.577, 13.84], [2.458, 10.145, 12.662], [1.202, 9.896, 6.059], [1.726, 8.403, 5.58], [8.146, 4.414, 11.77], [1.096, 9.805, 7.664], [4.09, 7.516, 8.743], [7.354, 10.024, 5.58], [6.638, 0.985, 12.168], [2.554, 2.844, 9.741], [0.919, 2.78, 9.798], [10.402, 6.494, 5.847], [4.196, 9.438, 24.253], [9.453, 9.434, 24.265], [5.343, 0.686, 24.687], [3.173, 6.072, 20.545], [4.937, 2.791, 19.802], [0.417, 2.434, 22.869], [8.037, 0.479, 16.415], [5.669, 5.937, 22.868], [5.339, 4.188, 24.682], [1.756, 7.635, 21.008], [4.192, 5.935, 24.253], [8.199, 2.434, 22.682], [0.601, 4.195, 19.454], [1.534, 0.686, 23.151], [9.494, 7.764, 20.415], [8.599, 6.236, 17.037], [6.945, 0.513, 21.044], [8.496, 5.824, 20.595], [0.42, 9.435, 22.87], [8.194, 5.937, 22.682], [5.075, 7.849, 17.252], [9.96, 4.426, 20.969], [3.262, 9.492, 15.122], [1.529, 7.684, 23.147], [0.491, 7.526, 19.123], [2.828, 9.444, 20.572], [1.912, 2.47, 19.069], [2.903, 0.69, 24.626], [5.782, 7.524, 19.134], [0.096, 7.68, 24.68], [3.17, 2.268, 20.569], [5.339, 7.686, 24.684], [7.051, 4.433, 20.75], [4.186, 7.963, 20.296], [8.157, 0.686, 24.644], [8.178, 9.405, 20.581], [4.194, 2.435, 24.255], [0.496, 0.435, 16.981], [2.942, 5.932, 22.664], [6.972, 7.629, 20.991], [1.53, 4.184, 23.148], [2.948, 9.446, 22.666], [7.617, 4.38, 17.191], [5.674, 9.438, 22.874], [6.294, 4.147, 18.861], [10.047, 4.924, 16.386], [2.9, 4.187, 24.622], [9.451, 2.431, 24.265], [0.414, 5.932, 22.865], [10.332, 7.724, 17.259], [8.154, 7.686, 24.639], [6.784, 4.186, 23.164], [0.096, 4.182, 24.683], [4.832, 5.283, 14.8], [2.947, 2.433, 22.664], [3.405, 1.919, 12.14], [2.9, 7.688, 24.616], [7.292, 6.203, 18.774], [5.977, 0.988, 19.362], [7.724, 6.086, 15.195], [9.448, 5.932, 24.264], [10.053, 2.693, 18.47], [8.153, 4.185, 24.638], [8.203, 9.443, 22.683], [0.598, 0.808, 18.868], [0.1, 0.683, 24.686], [5.503, 0.307, 17.456], [6.789, 0.687, 23.168], [9.524, 10.491, 19.674], [5.673, 2.436, 22.875], [6.784, 7.687, 23.165], [1.712, 0.693, 20.985], [7.761, 8.239, 16.874], [0.916, 9.082, 15.668], [6.808, 9.413, 18.986], [0.17, 10.496, 14.296], [1.81, 5.929, 19.054], [2.642, 7.65, 11.826], [0.784, 5.274, 14.556], [2.223, 6.949, 15.302], [6.589, 4.758, 11.995], [4.114, 0.412, 20.11], [0.921, 1.666, 13.202], [9.766, 5.723, 18.855], [5.124, 2.326, 14.721], [4.8, 5.644, 19.459], [6.036, 9.545, 15.085], [4.743, 0.395, 13.306], [2.249, 4.195, 20.932], [4.798, 3.829, 17.206], [4.374, 7.652, 15.179], [10.374, 2.989, 14.637], [2.606, 3.631, 15.226], [4.364, 3.742, 15.503], [7.166, 2.32, 18.524], [6.806, 9.761, 16.702], [1.595, 9.335, 18.956], [8.985, 2.753, 16.592]]}, "structure_after_r2SCAN": {"cell_angstrom": [10.5, 10.5, 30.0], "elements": "O O O Si O Si O Si O O O Si Si O Si O Si O O Si O O O Si Si O O O Si Si O Si O Si O Si O Si O Si O O Si O Si O O O O Si O O O O O O O O O O Si O Si O Si O O O O O Si O Hf Hf O Hf O O O O O O Hf O Hf Hf O Hf O Hf O O O O O Hf Hf Hf O O Hf O Hf O O O O Hf Hf O O O Hf O O O Hf O O Hf O O O Hf O O O O O O Hf O Hf O O O Hf O O Hf O O Hf O O Th O O O O Th O O O Th O O O O Th O O Th O O Mo O Mo O Th", "tags": "11101001101000111110100100000011100101010110010010110101001111001000111022211212212212111122111211121212112121212212112221222121211121221212122111111111111111111111111111", "positions_angstrom": [[2.482, 5.702, 9.933], [4.952, 3.191, 10.74], [4.401, 0.73, 9.92], [3.048, 6.274, 8.544], [5.531, 5.387, 9.559], [3.704, 4.766, 6.079], [3.866, 1.414, 7.59], [3.753, 2.112, 10.608], [10.232, 7.093, 14.183], [5.513, 8.206, 5.465], [5.451, 8.716, 12.6], [8.765, 9.824, 6.397], [5.03, 0.634, 8.406], [2.208, 0.648, 5.641], [9.487, 9.543, 11.236], [8.0, 9.037, 11.348], [5.602, 6.94, 9.098], [7.495, 7.281, 13.038], [8.366, 2.878, 12.27], [8.962, 6.721, 6.588], [1.773, 5.148, 12.453], [8.94, 5.704, 7.868], [10.147, 10.12, 5.553], [2.707, 6.002, 11.499], [7.987, 1.631, 8.384], [7.657, 6.452, 5.618], [0.04, 3.918, 9.025], [5.44, 9.821, 7.515], [5.764, 9.775, 5.908], [8.961, 4.293, 8.665], [1.872, 9.821, 10.251], [6.766, 8.14, 11.851], [0.589, 1.381, 9.02], [3.611, 1.467, 5.989], [2.461, 5.691, 5.476], [1.793, 9.001, 11.678], [8.666, 0.412, 7.587], [8.041, 1.46, 11.562], [1.766, 6.825, 7.723], [0.76, 10.295, 9.137], [6.324, 6.992, 7.662], [8.29, 4.506, 10.114], [5.328, 4.725, 11.026], [6.371, 1.542, 8.457], [6.106, 6.777, 6.056], [9.367, 0.519, 11.967], [8.414, 3.063, 7.735], [5.112, 5.533, 5.653], [9.874, 9.648, 9.675], [1.471, 6.856, 6.114], [6.269, 7.642, 10.377], [8.313, 1.605, 9.97], [4.819, 0.511, 5.313], [4.25, 5.61, 11.853], [8.879, 8.308, 6.993], [9.123, 5.344, 12.602], [3.632, 4.993, 7.7], [3.628, 3.132, 5.667], [0.188, 8.731, 11.936], [0.456, 2.724, 11.297], [8.769, 6.492, 13.738], [2.338, 9.921, 12.878], [1.202, 9.896, 6.059], [1.726, 8.403, 5.58], [8.167, 4.388, 11.726], [1.096, 9.805, 7.664], [4.09, 7.516, 8.743], [7.354, 10.024, 5.58], [6.656, 0.89, 12.122], [2.554, 2.813, 9.774], [0.914, 2.782, 9.774], [10.402, 6.494, 5.847], [4.859, 9.454, 24.05], [10.116, 9.449, 24.062], [6.005, 0.701, 24.484], [3.767, 6.08, 20.327], [5.576, 2.778, 19.686], [1.079, 2.449, 22.666], [8.502, 0.462, 16.283], [6.331, 5.953, 22.665], [6.002, 4.204, 24.479], [2.368, 7.641, 20.804], [4.855, 5.95, 24.05], [8.861, 2.449, 22.479], [1.209, 4.209, 19.211], [2.196, 0.701, 22.948], [10.135, 7.786, 20.242], [9.128, 6.234, 16.9], [7.585, 0.513, 20.84], [9.144, 5.861, 20.41], [1.082, 9.451, 22.667], [8.857, 5.952, 22.479], [5.692, 7.873, 17.087], [10.605, 4.446, 20.744], [3.801, 9.536, 14.984], [2.191, 7.7, 22.944], [1.105, 7.558, 18.908], [3.444, 9.45, 20.368], [2.574, 2.491, 18.826], [3.565, 0.706, 24.423], [6.395, 7.544, 18.969], [0.758, 7.695, 24.477], [3.776, 2.278, 20.361], [6.001, 7.701, 24.481], [7.695, 4.449, 20.608], [4.793, 7.966, 20.104], [8.82, 0.701, 24.441], [8.817, 9.418, 20.376], [4.856, 2.45, 24.052], [1.189, 0.455, 16.781], [3.604, 5.947, 22.461], [7.605, 7.655, 20.808], [2.193, 4.199, 22.945], [3.61, 9.462, 22.462], [8.144, 4.381, 17.107], [6.336, 9.454, 22.671], [6.891, 4.142, 18.769], [10.58, 4.847, 16.392], [3.562, 4.202, 24.418], [10.113, 2.446, 24.062], [1.076, 5.948, 22.662], [10.95, 7.738, 17.026], [8.816, 7.702, 24.436], [7.447, 4.202, 22.961], [0.758, 4.198, 24.48], [5.242, 5.201, 14.759], [3.609, 2.449, 22.461], [3.324, 1.716, 12.126], [3.562, 7.703, 24.413], [7.905, 6.23, 18.64], [6.57, 0.961, 19.178], [8.172, 5.921, 15.102], [10.111, 5.947, 24.061], [10.654, 2.645, 18.358], [8.815, 4.2, 24.435], [8.865, 9.459, 22.48], [1.248, 0.818, 18.667], [0.763, 0.698, 24.482], [6.012, 0.248, 17.314], [7.451, 0.702, 22.965], [10.17, 10.445, 19.415], [6.336, 2.451, 22.672], [7.446, 7.702, 22.962], [2.327, 0.707, 20.774], [8.326, 8.204, 16.647], [1.391, 9.137, 15.392], [7.438, 9.396, 18.794], [0.152, 10.544, 14.345], [2.434, 5.965, 18.811], [2.573, 7.606, 11.696], [1.266, 5.268, 14.604], [2.744, 7.021, 15.089], [6.623, 4.796, 11.976], [4.724, 0.418, 19.935], [0.903, 1.569, 13.067], [10.376, 5.784, 18.683], [5.283, 2.233, 14.647], [5.414, 5.647, 19.281], [6.517, 9.524, 14.925], [4.826, 0.302, 13.348], [2.848, 4.211, 20.718], [5.364, 3.735, 17.158], [4.925, 7.593, 15.014], [10.753, 3.061, 14.536], [2.98, 3.74, 15.504], [4.747, 3.699, 15.526], [7.763, 2.292, 18.357], [7.304, 9.708, 16.532], [2.236, 9.335, 18.753], [9.469, 2.695, 16.525]]}, "run_times": ["melt and quench of 2 cells with the learned potential PET-MAD, 64 runs (170 atoms): 2,316 to 6,025 s each on 4 vCPUs (AMD EPYC, Intel Xeon).", "r²SCAN relaxation, 127 runs (170 atoms): 137 to 1,621 s each on 16 vCPUs (AMD EPYC, Intel Xeon).", "HSE06 single point, 4 runs (170 atoms): 528 to 2,302 s each on 16 vCPUs (AMD EPYC, Intel Xeon)."]}